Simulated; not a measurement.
{"formula": "Ba4PdCu", "space_group": "P2/m", "property": "plasma frequency and Fermi velocity", "method": {"name": "r²SCAN+rVV10", "program": "The DFT code and BoltzTraP2 26.3.1", "known_error": "In our tests on 28 metals, its plasma frequencies missed the measured ones by 13% in the median and were mostly too high, most of all in the magnets Fe and FeSn, at 1.7 and 2.6 times the measured."}, "notes": ["BoltzTraP2 interpolated the bands from 1552 irreducible k-points. The sums over the Fermi surface are at 300 K, without spin–orbit coupling. The plasma frequency is Drude's, unscreened. All electrons are taken to have one mean free path λ, which isn't calculated. Correlations that make electrons heavier are left out.", "These are the figures of the magnetic order that is given, and can change much with that order."], "caution": "The crystal's structure or ground state is in some doubt; see the notes after the results.", "values": {"plasma_frequency_eV": 2.47, "rms_fermi_velocity_1e5_m_per_s": 3.65, "resistivity_times_mean_free_path_1e-16_ohm_m2": 31.2, "lowest_plasma_frequency_eV": 2.3, "highest_plasma_frequency_eV": 2.61, "resistivity_times_mean_free_path_along_best_axis_1e-16_ohm_m2": 28.6, "resistivity_times_mean_free_path_along_worst_axis_1e-16_ohm_m2": 35.6, "spin_polarisation_of_current_percent": 22}, "structure": {"cell": {"a": 7.763, "b": 4.611, "c": 8.042, "beta": 110.43}, "sites": [["Ba", "2m", 0.2362, 0, 0.7536], ["Ba", "2n", 0.239, 0.5, 0.241], ["Pd", "1a", 0, 0, 0], ["Cu", "1f", 0, 0.5, 0.5]], "relaxed_in": "r²SCAN+rVV10", "starting_structure": "a calculated one from the Alexandria database"}, "ground_state": {"method": "r²SCAN+rVV10", "program": "dft", "energy_above_hull_meV_per_atom": 57, "magnetic_order": "ferromagnetic", "kind_of_order_is_decided_in_this_method": false}, "notes_on_the_results": {"notes": ["The plasma frequency is 2.61 eV at 8° from the normal to the ab plane, 2.48 along b and 2.30 at 8° from a, with a root mean square of 2.47.", "The resistivity times λ is 28.6 × 10⁻¹⁶ Ω m² at 4° from the normal to the ab plane, 30.3 along b and 35.6 at 4° from a, with a harmonic mean of 31.2.", "The mean plasma frequency is 1.92 eV for the majority spin and 1.54 eV for the minority spin, which add in squares. In these sums the two spins have 0.50 and 0.29 states per eV and atom, with root-mean-square velocities of 3.59 and 3.75 × 10⁵ m/s. With one relaxation time, the current's spin polarisation is 22%, in favour of the majority spin.", "The remaining notes are on the crystal's structure and ground state.", "The magnetic order is undecided, since no order with opposed spins was tried. DFT often gives a metal weak moments that the real one lacks, so this one's may not be real."]}, "run_times": {"this_property": ["r²SCAN+rVV10 single point with band energies, 8 runs (6 atoms, 336 k-points, spin-polarised): from 27 s (bands at 228 k-points) to 53 s (bands at 320 k-points) on 16 vCPUs (AMD EPYC), summing to 5.8 min.", "BoltzTraP2, band interpolation and Boltzmann transport, 4 runs (6 atoms): from 2 s (9 bands, 78 irreducible k-points) to 11 s (11 bands, 1,552 irreducible k-points) on 4 vCPUs (Intel Xeon), summing to 20 s.", "Together these used 93 vCPU-minutes."]}}